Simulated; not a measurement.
{"formula": "Ba4Sb2O9", "space_group": "P6_3/m", "property": "refractive index and optical absorption", "method": {"name": "r²SCAN by independent particles, moved to HSE06's gap, without excitons, local fields, phonons or spin–orbit coupling", "program": "dft", "known_error": "In our tests on 54 crystals with direct gaps over 1.2 eV, it missed the refractive index measured below the gap by 3% on average, while Abbe numbers were about a quarter too high, and absorption near the edge was often only half the measured."}, "notes": ["If p, d or f levels of Sb form a band edge, spin–orbit coupling mixes them, which can brighten a weak or forbidden transition, though not one that parity forbids, and can shrink the spread between polarisations.", "The remaining notes are on the crystal's structure and ground state.", "The gap in r²SCAN is typically 20 to 30% too narrow, by our tests."], "values": {"refractive_index_at_long_wavelengths": 1.85, "electronic_permittivity": 3.41, "refractive_index_at_589_nm": 1.87, "refractive_index_at_589_nm_by_polarisation": {"across c": 1.88, "along c": 1.86}, "birefringence_at_long_wavelengths": 0.02, "birefringence_at_589_nm": 0.02, "abbe_number": 42, "onset_of_direct_absorption_at_1_per_μm_eV": 5.33, "onset_above_band_gap_eV": 0.42, "onset_of_direct_absorption_at_10_per_μm_eV": 5.99, "direct_absorption_at_589_nm_per_μm": 0, "efficiency_of_an_ideal_solar_cell_0.5_μm_thick_by_direct_absorption_percent": 0.0}, "structure": {"cell": {"a": 6.102, "c": 16.468}, "sites": [["Ba", "2a", 0, 0, 0.25], ["Ba", "2b", 0, 0, 0], ["Ba", "4f", "1/3", "2/3", 0.1258], ["Sb", "4f", "1/3", "2/3", 0.6613], ["O", "6h", 0.4785, 0.0497, 0.25], ["O", "12i", 0.1104, 0.3529, 0.6072]], "relaxed_in": "r²SCAN", "starting_structure": "a guess, made by putting other elements into another crystal's structure, and relaxing or resizing it with learned potentials"}, "ground_state": {"method": "r²SCAN", "program": "dft", "energy_above_hull_meV_per_atom": 0, "magnetic_order": "none"}, "notes_on_the_results": {"notes": ["Every transition is moved up by 1.00 eV, which makes the least direct gap 5.00 eV, as in HSE06. The band gap in HSE06 is 4.91 eV, and without phonons nothing is absorbed between the two.", "The transition across r²SCAN's least direct gap, at Γ, is forbidden or nearly so: its Kane energy 2|p|²/m is under 0.01 eV. The first transition at that point whose mean Kane energy is 1 eV or more lies 0.23 eV higher.", "Direct absorption that is under 1 per μm, but can still matter in a thick piece, begins at the least direct gap of 5.00 eV.", "Some polarisation reaches 1 per μm at 5.25 eV, and at 5.45 eV all of them do, a spread of 0.20 eV. By axis, it is first reached at 5.45 eV across c and 5.25 eV along c.", "Up to 12 eV, the mean ε₂, smoothed, has peaks of 2.9 at 6.7 eV, 4.9 at 9.1 eV and 4.2 at 10.2 eV.", "The onsets share the error of HSE06's gap. In our tests on crystals other than halides to which it gave 4 to 6 eV, HSE06 missed 14 measured band gaps by 0.4 eV on average, nearly always too narrow, and 28 edges of absorption by as much, either way."]}, "run_times": {"this_property": ["HSE06 single point with band energies (30 atoms, 18 k-points, bands at 2 k-points): 43 s on 16 vCPUs (AMD EPYC).", "r²SCAN single point with independent-particle optics, 2 runs (30 atoms, 50 k-points): 40 s (1 k-point for the optics, 98 empty bands) and 31 min (146 empty bands) on 4 vCPUs (AMD EPYC).", "Together these used 2.3 vCPU-hours."]}}